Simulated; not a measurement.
{"formula": "C24H24FeN6O2Se2", "space_group": "P-1", "property": "relaxed structure and formation energy", "method": {"name": "r²SCAN+rVV10", "program": "dft", "known_error": "On molecular and organic crystals with hydrogen in our tests, none with a Hubbard U, it put 14 formation energies 0.1 eV per atom below their measured enthalpies, and made volumes 5% too small, on average. Its competing phases and elements may have used any of our builds. Put on one zero, their energies agreed within 0.13 meV per atom in nine of ten, but about one magnetic run in fifty ended in another state."}, "notes": ["DFT took every step of the relaxation. No distortion of lower symmetry was looked for, except any that an order of spins or orbitals brings, so the crystal may be unstable against one.", "The hull is built from a list of measured and predicted phases of these elements, in the same method. Most of those were relaxed by a learned potential and then loosely by DFT, which in a few left the potential's cell as it was.", "In our tests the cohesive energies of 22 transition metals missed by 0.4 eV per atom on average, and a compound carries its elements' errors in proportion.", "The formation energy leaves out zero-point energy, which matters with so much hydrogen.", "The cohesive energy is relative to free atoms, and not to free molecules.", "An organic compound can lie far above the hull and still keep, since its bonds change only over high barriers.", "The groups are judged by their atoms' distances, and leave out bonds to metals.", "A label such as N1 counts that element's sites, in the structure's order.", "Our list of phases has no other structure of this formula, so none was compared.", "Without a U, the gap in r²SCAN+rVV10 of a compound with moments on an open d shell can be several times too narrow.", "r²SCAN+rVV10 can choose the wrong magnetic order, or give one to a crystal that really has none."], "caution": "Some of these results are doubtful; see the notes after them.", "values": {"formation_energy_eV_per_atom": -0.066, "energy_above_hull_meV_per_atom": 230, "cohesive_energy_eV_per_atom": 4.91, "band_gap_eV": 0.77, "gap_is_direct": false, "least_direct_gap_eV": 0.8, "density_g_per_cm3": 1.75, "volume_Å3_per_atom": 10.33, "magnetic_order": "ferromagnetic", "kind_of_order_is_decided_in_this_method": false, "net_moment_μB_per_formula_unit": 4.0, "covalent_groups_of_non_metals_per_formula_unit": {"C10H8N2": 2, "CNSe": 2, "CH4O": 2}, "dimensions_of_bonding": 0, "is_polar": false, "nearest_neighbours_Å": {"H–O": 1.01, "H–C": 1.08, "N–C": 1.18, "C–C": 1.38, "C–Se": 1.77, "N–Fe": 2.05}, "neighbours": {"N1": "2 C at 1.34 Å (119° apart)", "N2": "1 C at 1.18 Å and 1 Fe at 2.05 Å (C–N–Fe 165°)", "N3": "2 C at 1.34 Å (118° apart) and 1 Fe at 2.24 Å", "H1, H3, H4, H5, H6, H7, H8, H9, H10, H11 and H12": "1 C at 1.08 to 1.10 Å", "H2": "1 O at 1.01 Å, facing 1 N at 1.68 Å (O–H···N 176°)", "Fe": "4 N (2 at 2.05 and 2 at 2.24 Å) and 2 O at 2.15 Å [FeN₄O₂ octahedron, angles 85 to 95°]", "C1, C2, C3 and C10": "1 H at 1.08 to 1.09 Å, 1 N at 1.34 Å and 1 C at 1.38 to 1.40 Å (N–C–C 122 to 124°)", "C4 and C7": "3 C at 1.39 to 1.47 Å", "C5, C8, C11 and C12": "1 H at 1.08 Å and 2 C at 1.38 to 1.40 Å (C–C–C 119 to 120°)", "C6": "1 N at 1.18 Å and 1 Se at 1.77 Å (N–C–Se 178°)", "C9": "3 H (2 at 1.09 and 1 at 1.10 Å) and 1 O at 1.42 Å", "O": "1 H at 1.01 Å, 1 C at 1.42 Å and 1 Fe at 2.15 Å (C–O–Fe 124°)", "Se": "1 C at 1.77 Å"}, "lowest_mixture_of_other_formulas": [{"formula": "C", "share_of_atoms": 0.403}, {"formula": "NH3·H2O", "space_group": "Pbca", "share_of_atoms": 0.237, "formation_energy_eV_per_atom": -0.675}, {"formula": "NH3", "space_group": "P2_13", "share_of_atoms": 0.203, "formation_energy_eV_per_atom": -0.365, "structure_is_from": "the Materials Project"}, {"formula": "NH4FeSe2", "space_group": "C2/m", "share_of_atoms": 0.136, "formation_energy_eV_per_atom": -0.411, "structure_is_from": "our own calculations"}, {"formula": "CH4", "space_group": "I-43m", "share_of_atoms": 0.021, "formation_energy_eV_per_atom": -0.258, "structure_is_from": "the Materials Project"}], "energy_above_that_mixture_meV_per_atom": 230}, "structure": {"cell": {"a": 8.467, "b": 8.696, "c": 9.03, "alpha": 93.65, "beta": 111.52, "gamma": 97.17}, "sites": [["N", "2i", 0.0594, 0.7511, 0.3842], ["N", "2i", 0.1591, 0.8346, 0.056], ["N", "2i", 0.1858, 0.1582, 0.2145], ["H", "2i", 0.0297, 0.3254, 0.1868], ["H", "2i", 0.0529, 0.1471, 0.7592], ["H", "2i", 0.0509, 0.5738, 0.2191], ["H", "2i", 0.0834, 0.9205, 0.5663], ["H", "2i", 0.2586, 0.7814, 0.7845], ["H", "2i", 0.3337, 0.1359, 0.7814], ["H", "2i", 0.3296, 0.5258, 0.7157], ["H", "2i", 0.3392, 0.2446, 0.9569], ["H", "2i", 0.36, 0.0048, 0.2621], ["H", "2i", 0.365, 0.0452, 0.9593], ["H", "2i", 0.4756, 0.3901, 0.6254], ["H", "2i", 0.4479, 0.8514, 0.4718], ["Fe", "1a", 0, 0, 0], ["C", "2i", 0.0994, 0.6142, 0.3461], ["C", "2i", 0.1178, 0.8092, 0.5387], ["C", "2i", 0.1467, 0.2905, 0.2657], ["C", "2i", 0.1985, 0.5272, 0.4601], ["C", "2i", 0.216, 0.7317, 0.6606], ["C", "2i", 0.2231, 0.7219, 0.0566], ["C", "2i", 0.2454, 0.38, 0.4124], ["C", "2i", 0.2556, 0.5889, 0.621], ["C", "2i", 0.2982, 0.1299, 0.8862], ["C", "2i", 0.3305, 0.1105, 0.3089], ["C", "2i", 0.3926, 0.326, 0.5103], ["C", "2i", 0.4355, 0.1903, 0.4569], ["O", "2i", 0.1185, 0.0791, 0.8388], ["Se", "2i", 0.3145, 0.5509, 0.0493]], "relaxed_in": "r²SCAN+rVV10", "before_relaxation": {"source": "a measured one from the Crystallography Open Database", "space_group": "P-1", "cell": {"a": 8.619, "b": 8.947, "c": 9.121, "alpha": 94.99, "beta": 111.42, "gamma": 97.27}, "sites": [["N", "2i", 0.0665, 0.7495, 0.3749], ["N", "2i", 0.1695, 0.8417, 0.0481], ["N", "2i", 0.1794, 0.1584, 0.2218], ["H", "2i", 0.0542, 0.3305, 0.1946], ["H", "2i", 0.061, 0.147, 0.789], ["H", "2i", 0.0679, 0.5711, 0.232], ["H", "2i", 0.0965, 0.9069, 0.554], ["H", "2i", 0.251, 0.7843, 0.758], ["H", "2i", 0.3077, 0.1764, 0.7983], ["H", "2i", 0.3163, 0.5465, 0.6971], ["H", "2i", 0.3285, 0.2348, 0.9765], ["H", "2i", 0.3389, 0.0138, 0.2934], ["H", "2i", 0.3521, 0.0648, 0.9303], ["H", "2i", 0.4497, 0.3884, 0.6156], ["H", "2i", 0.4883, 0.8455, 0.4633], ["Fe", "1a", 0, 0, 0], ["C", "2i", 0.106, 0.6142, 0.3407], ["C", "2i", 0.122, 0.8102, 0.5284], ["C", "2i", 0.1475, 0.2939, 0.2665], ["C", "2i", 0.1997, 0.533, 0.4558], ["C", "2i", 0.2144, 0.7382, 0.6504], ["C", "2i", 0.2314, 0.7336, 0.0511], ["C", "2i", 0.243, 0.3847, 0.4122], ["C", "2i", 0.2534, 0.5981, 0.6144], ["C", "2i", 0.2891, 0.1468, 0.8924], ["C", "2i", 0.3138, 0.1095, 0.3232], ["C", "2i", 0.381, 0.3307, 0.5149], ["C", "2i", 0.4169, 0.1923, 0.4688], ["O", "2i", 0.1131, 0.0951, 0.8516], ["Se", "2i", 0.3204, 0.5645, 0.046]]}}, "measured": ["Measured at 200 K: a = 8.619 Å, b = 8.947 Å, c = 9.121 Å, α = 94.99°, β = 111.42° and γ = 97.27° (Adams et al., CrystEngComm, 2011; COD 7242185). The relaxed volume is 5.2% smaller. In the measured cell, the relaxed fractional coordinates put every atom but H within 0.23 Å of its measured place, and every H within 0.50 Å. A measured place of H is often rough, above all where it was found with X-rays, which hardly see H and put it too near the atom that it is bonded to."], "notes_on_the_results": {"notes": ["Another state ties with parallel spins, which are shown by convention.", "Its volume ends 5% smaller than in the measured structure from which it began. The calculation leaves out thermal and zero-point expansion.", "The strongest bonds, judged by their lengths, form separate FeC₂₄O₂N₆H₂₄Se₂ groups, and the shortest contact between those is N–H at 1.68 Å. Between atoms other than H it is N–O at 2.69 Å.", "Started from a learned potential's guess instead, DFT ends with 52 of the 59 atoms over 0.15 Å from the places that are given, by up to 1.00 Å for H, in a cell that is strained by up to 7%. That is 11 meV lower for all 59 atoms together, though on another k-mesh.", "The formation energy is relative to N₂ molecules, H₂ molecules, ferromagnetic bcc Fe, graphite, O₂ molecules and trigonal Se.", "The magnetic order is undecided, since the lowest states are too close to rank with confidence. The spins lie 8.5 Å or more apart and hardly couple, so they would be paramagnetic at all but the lowest temperatures.", "The band gap is indirect, from the zone-boundary point k = (0, 0.5, 0) to a point near k = (0.34, 0.34, −0.25). At their nearest, the two edges' k-points lie 0.28 Å⁻¹ apart. Both edges of the gap belong to the minority spin. The least direct gap within one spin lies at the zone-boundary point k = (−0.5, 0.5, 0.5). Here k is in the reciprocal axes of the conventional cell."]}, "run_times": {"relaxation_and_ground_state": ["The learned potential PET-OMat, first guess at the structure, which DFT may not use (59 atoms): 58 s on 4 vCPUs (AMD EPYC).", "r²SCAN+rVV10 single point, 36 runs: from 12 s (59 atoms, 24 k-points, spin-polarised, light settings) to 4.3 min (59 atoms, 96 k-points, spin-polarised) on 16 vCPUs, summing to 33 min.", "r²SCAN+rVV10 relaxation, 18 runs: from 15 s (59 atoms, 80 k-points, 2 steps) to 8.1 min (59 atoms, 36 k-points, spin-polarised, 14 steps) on 16 vCPUs, summing to 49 min.", "r²SCAN+rVV10 single point with band energies, 3 runs (59 atoms, 72 k-points, spin-polarised): from 2.5 min (bands at 60 k-points) to 2.6 min (bands at 15 k-points) on 16 vCPUs (Intel Xeon), summing to 7.8 min.", "Together these used 24 vCPU-hours."]}}